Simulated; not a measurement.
{"formula": "CdFe2O4", "space_group": "Fd-3m", "property": "magnetocrystalline anisotropy and orbital moments", "method": {"name": "r²SCAN with spin–orbit coupling, in the projected form, by second variation, without the spins' canting", "program": "dft", "known_error": "On insulators with first-row d³ or high-spin d⁵ ions in our tests, it missed the measured anisotropy by up to 0.35 meV per magnetic atom. On eight of those in the DFT code, second variation missed by up to 0.13 meV, which was half of that crystal's measured value, and gave the wrong sign for one with a tiny anisotropy. r²SCAN has no unique form for spins that can tilt. On 60 random magnets with small cells, in the DFT code but with older PAW data and coarser k-meshes, the spin–orbit part in its multicollinear form, which we trust less, differed from the projected form's by a median of 21%, and had the other sign for 6."}, "notes": ["These values belong to the calculated collinear order, which may well not be the real one, and another order would have others.", "The anisotropy is for 0 K, and includes the dipolar energy. We haven't tested the orbital moments against measurements.", "The remaining notes are on the crystal's structure and ground state.", "In our tests on oxides, the gap in r²SCAN with a U missed measured ones by 0.5 eV on average, and was about as often too wide as too narrow.", "r²SCAN+U can choose the wrong magnetic order, or give one to a crystal that really has none."], "caution": "The crystal's structure or ground state is in some doubt; see the notes after the results.", "structure": {"origin_choice": 2, "cell": {"a": 8.733}, "sites": [["Cd", "8a", 0.125, 0.125, 0.125], ["Fe", "16d", 0.5, 0.5, 0.5], ["O", "32e", 0.2673, 0.2673, 0.2673]], "relaxed_in": "r²SCAN+U (U = 2.5 eV on Fe)", "starting_structure": "a calculated one from the Materials Project"}, "values": {"anisotropy_constant_MJ_per_m3": 0.21, "anisotropy_energy_meV_per_magnetic_atom": 0.055, "easy_axis": "a", "direction_is_clear_of_the_known_error": false, "orbital_moments_μB": {"spins along a": {"Fe": 0.016}, "spins along b": {"Fe": 0.016}}}, "ground_state": {"method": "r²SCAN+U", "program": "dft", "energy_above_hull_meV_per_atom": 15, "magnetic_order": "antiferromagnetic"}, "notes_on_the_results": {"notes": ["In the calculated order, spins are opposed in 2/3 of the Fe–Fe pairs at 3.09 Å. The real crystal's pattern can be another.", "Spin–orbit coupling is added to the collinear state by second variation. In r²SCAN the spin moments within atomic spheres are Fe ±3.92, O ±0.10 μB. This calculation leaves out the U, so its moments and gap differ from the ground state's. Without spin–orbit coupling, and on a rough k-mesh, the gap is about 1.5 eV.", "The easy axis comes out as a. Spins at right angles to it, along b, cost 0.055 meV per magnetic atom more, so K = 0.211 MJ/m³. In our tests on insulators semilocal functionals have missed by as much as this K, so which direction is easiest is in some doubt. The order has less symmetry than the crystal, and this is for the domain whose spins are reversed by the shortest step along [101] and kept by that along [011].", "In meV per magnetic atom, the energy along b less that along a is made of −0.011 from spin–orbit coupling in second variation and +0.065 from the dipolar fields between the atoms (without a sample's shape). Half the change in each element's spin–orbit energy is Cd −0.001, Fe −0.013, O +0.003. That splits what two elements cause together equally between them, and would add up to the first part if second order were exact.", "Orbital moments are means over a site's atoms, projected on orthogonalised (Löwdin) atomic orbitals, in second variation, and positive where parallel to the atom's spin.", "The dipolar part is summed over the spin density of the run without spin–orbit coupling. It leaves out each atom's field on itself, taking an atom to be all the points that lie nearest to it. With touching spheres as the atoms, it would be +0.066 meV per magnetic atom, in place of +0.065.", "In its projected form, r²SCAN sees the spin density only along the direction that is being tested, so a tilt of the spins away from that direction has no exchange field. Symmetry lets the spins cant when they lie along some of these directions. The projected form leaves out the energy of that canting, which can exceed the whole anisotropy, and reverse its sign. Second variation in the multicollinear form, which includes canting but can also give an ion a false anisotropy, above all one of spin ½, would make the whole energy along b less that along a +0.057 meV per magnetic atom, in place of +0.055.", "The finest k-mesh has 256 points, with a smearing of 0.05 eV. The directions are compared by their free energies at that smearing. The PAW data and the cutoff, of 594 eV, are the defaults of the DFT code.", "The remaining notes are on the crystal's structure and ground state.", "In its magnetic order, a distortion strains the crystal by up to 0.5%, which is averaged out in the structure that is given."]}, "run_times": {"this_property": ["r²SCAN single point (28 atoms, 32 k-points, spin-polarised): 29 s on 8 vCPUs (Intel Xeon).", "NumPy and SciPy, dipolar sum over the spin density: 19 s on 8 vCPUs (Intel Xeon).", "r²SCAN single point with force-theorem magnetic anisotropy, continued from the converged state, 3 runs (28 atoms, 32 k-points, spin-polarised): from 2.3 min to 10 min (256-point k-mesh for the non-self-consistent bands) on 8 vCPUs (Intel Xeon), summing to 18 min.", "Together these used 2.5 vCPU-hours."]}}